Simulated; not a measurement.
{"formula": "MgIn2SnO6", "space_group": "R3", "property": "elastic stiffness", "method": {"name": "r²SCAN, from the stresses under strains of about 1% with the atoms relaxed, at 0 K", "program": "dft", "known_error": "In our tests of r²SCAN on semiconductors and insulators without moments, the bulk modulus was typically 6% from the measured one (167 crystals), and the shear modulus 4%, mostly too high (57)."}, "notes": ["The constants are the independent ones, in Voigt's notation, with x along a and y in the plane of a and b.", "The first three moduli are a polycrystal's, as Hill's means of Reuss's and Voigt's bounds, and they give the sound speeds and the Debye temperature. The hydrostatic bulk modulus is a single crystal's, in the limit of zero pressure. The minimum conductivity is Cahill's estimate of what vibrations alone would carry in the same solid fully disordered, at high temperature, and isn't the crystal's.", "An elastically stable crystal can still have unstable vibrations.", "The values leave out spin–orbit coupling.", "The remaining notes are on the crystal's structure and ground state.", "The gap in r²SCAN is typically 20 to 30% too narrow, by our tests."], "structure": {"cell": {"a": 5.382, "c": 14.298}, "sites": [["Mg", "3a", 0, 0, 0], ["In", "3a", 0, 0, 0.2148], ["In", "3a", 0, 0, 0.7151], ["Sn", "3a", 0, 0, 0.5041], ["O", "9b", 0.0169, 0.7134, 0.6021], ["O", "9b", 0.0214, 0.3772, 0.7702]], "relaxed_in": "r²SCAN", "starting_structure": "a calculated one from the Alexandria database"}, "values": {"bulk_modulus_GPa": 164, "shear_modulus_GPa": 76.8, "young_modulus_GPa": 199, "poisson_ratio": 0.3, "elastically_stable": true, "elastic_constants_GPa": {"C11": 296, "C12": 138, "C13": 98.4, "C33": 232, "C44": 73.3, "C14": 10.5, "C15": -2.8}, "density_g_per_cm3": 6.51, "hydrostatic_bulk_modulus_GPa": 161, "bulk_modulus_bounds_GPa": [161, 166], "shear_modulus_bounds_GPa": [75.8, 77.7], "universal_anisotropy_index": 0.15, "bulk_over_shear_modulus": 2.13, "young_moduli_along_x_y_z_GPa": [215, 215, 187], "linear_compressibilities_along_x_y_z_per_TPa": [1.64, 1.64, 2.92], "longitudinal_sound_speed_km_per_s": 6.39, "transverse_sound_speed_km_per_s": 3.43, "mean_sound_speed_km_per_s": 3.83, "debye_temperature_K": 499, "minimum_lattice_thermal_conductivity_W_per_m_K": 1.4}, "ground_state": {"method": "r²SCAN", "program": "dft", "energy_above_hull_meV_per_atom": 19, "magnetic_order": "none"}, "run_times": {"this_property": ["r²SCAN relaxation in a fixed cell for the elastic constants, 4 runs (10 atoms, 196 k-points): from 15 s (4 steps) to 21 s (5 steps) on 16 vCPUs (AMD EPYC), summing to 76 s."]}}